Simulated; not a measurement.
{"kind": "a ferroelectric domain wall in a random alloy", "material": "Al₀.₂₅₀In₀.₇₅₀N", "phase": "wurtzite (P6₃mc), whose non-polar parent has flat hexagonal layers. That phase is assumed, and needn't be the stable one, nor switch in practice", "condition": "on its own relaxed lattice", "wall": "180° wall on (11-20), the armchair inversion boundary", "method": "Plane-wave PAW DFT at 0 K, with no applied field and no zero-point energy, in the DFT code, whose builds are named with the runs below. The main method is r²SCAN+rVV10, on whose forces the structures were relaxed. The periodic cell has 240 sites and two walls, and is 26 Å long. It holds one random arrangement (number 1), with the guests spread evenly over the planes, and its lattice is the single domain's, relaxed in the host's shape. The wall's energy is the mean of four walls, from two cells in which the domains have changed places, so that the alloy's local preference for either domain cancels. One wall was then put at four places, 1.7 Å apart, which climbing elastic bands join, with the wall held flat, so that all the rows of atoms in one plane reverse together. A wall that moves row by row meets lower barriers. The learned potential PET-MAD proposed starts and steps. It relaxed 6 shaken copies of each single domain, 11 of each place of the wall and several starting paths for each band, and DFT tried the lowest. A copy of a single domain in which a row had reversed wasn't counted, though in a rich alloy one can be lower. The values in r²SCAN, PBEsol, LDA and HSE06 are single points on the main method's structures, stretched as each one's lattice of the pure host is, which tend to agree better than separate relaxations would. In a rich alloy the pure host's stretch leaves the other methods under stress. The DFT code's energies are on a shifted 2×2×1 k-mesh, at a cutoff of 540 eV (510 in HSE06). Its search for lower electronic states was on for each of those points, which were closed shells, without spin.", "numerical_checks": "One arrangement in a small cell is only a sample. Along one series of AlScN the wall's energy strayed from a smooth trend by up to about 20%. Barriers hold only for the cell that is named, since in AlN eight lone defects' effects on one changed by 100% of their mean size, on average, in a cell of twice the area.", "series": ["The 180° wall on (11-20), the armchair inversion boundary, in AlN alloyed with In, in arrangement 1, changing the share of its Al that is replaced", "The 180° wall on (11-20), the armchair inversion boundary, in AlN with about 75% of its Al replaced, in arrangement 1, changing the guests"], "lab_check": "No measured barrier or binding energy was found, nor any directly measured wall energy, so those are unchecked. The main method met five of six marks on walls' structure and gap, which were set beforehand. At GaN's (10-10) wall one domain's Ga layers lie 7.5 pm along c from the other's N layers, against a measured 8 ± 1 (7% less), and the wall expands by 4.7 pm, against 0 ± 4, which is the miss (1.7% of the planes' spacing; Labat et al., doi:10.1021/acsnano.5b03857). That plane is lower than (11-20), as is seen. The gap there is unchanged within 0.4%, where luminescence suggests a fall of 0.55% (arXiv:1607.04036). That met its mark only barely, so small changes of a gap shouldn't be trusted. In GaN with 31% Sc, the steps between facing columns are 2% larger for the metals, and 15% smaller for N, than those imaged in a film that its authors modelled at that share (arXiv:2312.08645).", "wall_energy_mJ_per_m2": {"r²SCAN+rVV10": 281, "r²SCAN": 265, "PBEsol": 258, "LDA": 279, "HSE06": 256}, "mean_barrier_of_the_three_steps_in_both_directions_mJ_per_m2": {"r²SCAN+rVV10": 269, "r²SCAN": 270, "PBEsol": 253, "LDA": 267, "HSE06": 275}, "agreement": "The methods agree on the sign of the wall's energy, and span 9% of the largest value. The methods agree on the sign of the mean barrier to one step of the wall, and span 8% of the largest value.", "frame": "The wall lies in the xy plane, with the domain A above it and B below, and a step moves it upwards, so that B grows. From the non-polar parent, A's cations are shifted against its anions towards +x, and B's towards −x, and at a 90° wall both towards +z as well. A row is a line of atoms along x.", "steps": [{"band": 1, "cations_in_the_rows_that_reverse": {"In": 6, "Al": 2}, "barrier_upwards_and_downwards_eV": {"r²SCAN+rVV10": [2.542, 2.516], "r²SCAN": [2.551, 2.524], "PBEsol": [2.372, 2.346], "LDA": [2.457, 2.43], "HSE06": [2.581, 2.551]}}, {"band": 2, "cations_in_the_rows_that_reverse": {"In": 6, "Al": 2}, "barrier_upwards_and_downwards_eV": {"r²SCAN+rVV10": [2.129, 2.059], "r²SCAN": [2.144, 2.076], "PBEsol": [1.997, 1.931], "LDA": [2.067, 2.005], "HSE06": [2.187, 2.123]}}, {"band": 3, "cations_in_the_rows_that_reverse": {"Al": 2, "In": 6}, "barrier_upwards_and_downwards_eV": {"r²SCAN+rVV10": [1.798, 2.149], "r²SCAN": [1.809, 2.161], "PBEsol": [1.769, 2.082], "LDA": [1.838, 2.152], "HSE06": [1.844, 2.195]}}], "in_r²SCAN+rVV10": {"lattice_Å": {"a": 3.421, "c": 5.531}, "shift_between_the_domains_as_a_share_of_the_pure_host's": 1.141, "wall's_area_in_the_cell_Å2": 131.1, "pure_host's_wall_energy_mJ_per_m2": 299, "bonds_and_charges": {"about": "An ion's neighbours are the counter-ions within 1.27 times the mean of its three shortest bonds.", "in_a_single_domain": {"Al": {"ions_by_number_of_neighbours": {"4": 30}, "shortest_mean_longest_bond_Å": [1.877, 1.923, 2.007], "least_and_most_Bader_charge": [2.48, 2.49]}, "N": {"least_and_most_Bader_charge": [-2.21, -1.56]}, "In": {"ions_by_number_of_neighbours": {"4": 90}, "shortest_mean_longest_bond_Å": [2.102, 2.151, 2.222], "least_and_most_Bader_charge": [1.53, 1.57]}}, "within_2.9_Å_of_the_walls": {"Al": {"ions_by_number_of_neighbours": {"4": 16}, "shortest_mean_longest_bond_Å": [1.874, 1.918, 1.982], "least_and_most_Bader_charge": [2.48, 2.5]}, "N": {"least_and_most_Bader_charge": [-2.03, -1.56]}, "In": {"ions_by_number_of_neighbours": {"4": 48}, "shortest_mean_longest_bond_Å": [2.082, 2.148, 2.264], "least_and_most_Bader_charge": [1.53, 1.58]}}}}, "gap_on_the_k-mesh,_which_misses_Γ,_in_a_single_domain_and_with_the_walls_eV": {"r²SCAN+rVV10": [1.7, 1.7], "HSE06": [2.37, 2.37]}, "structure_in_r²SCAN+rVV10": {"about": "The atoms within 2.9 Å of the plane where the domains were joined, in Å.", "cell": [[11.062, 0.0, 0.0], [0.0, 11.851, 0.0], [-0.062, 2.962, 25.792]], "atoms": ["In -0.235 4.906 -2.596", "Al 2.417 6.796 -2.576", "N 0.486 6.933 -2.783", "N 3.005 4.969 -2.451", "In -0.382 10.729 -2.657", "In 2.515 0.936 -2.510", "N 0.393 0.846 -2.542", "N 3.231 10.776 -2.617", "In 5.178 4.881 -2.548", "In 8.087 6.831 -2.585", "N 5.964 6.852 -2.619", "N 8.700 4.787 -2.411", "In 5.379 10.775 -2.718", "Al 8.014 0.911 -2.574", "N 6.127 0.911 -2.589", "N 8.501 10.850 -2.766", "In -0.244 1.967 -0.869", "Al 2.468 3.965 -0.903", "N 0.579 3.892 -0.938", "N 3.137 2.196 -0.873", "In -0.152 7.760 -0.876", "In 2.514 9.696 -0.935", "N 0.312 9.799 -0.904", "N 2.904 7.584 -0.899", "In 5.342 1.958 -0.905", "Al 8.037 3.861 -0.918", "N 6.142 3.895 -0.930", "N 8.587 1.992 -1.042", "In 5.156 7.790 -0.920", "In 8.082 9.717 -0.937", "N 5.886 9.749 -0.935", "N 8.706 7.705 -0.753", "In 0.343 10.817 0.950", "In 3.051 0.985 0.941", "N -0.183 1.022 1.080", "N 2.537 10.799 0.877", "In 0.426 4.858 0.950", "Al 3.119 6.736 0.848", "N -0.320 6.834 1.083", "N 2.636 4.918 0.756", "In 5.869 10.791 0.921", "In 8.645 0.945 0.876", "N 5.233 0.941 0.959", "N 8.085 10.775 0.918", "In 6.003 4.919 0.926", "Al 8.831 6.735 0.872", "N 5.014 6.786 0.937", "N 8.256 4.919 0.707", "Al 0.452 7.749 2.545", "In 3.115 9.729 2.605", "N -0.133 9.553 2.613", "N 2.377 7.669 2.392", "Al 0.449 1.865 2.657", "In 3.184 3.850 2.549", "N -0.181 3.645 2.597", "N 2.389 1.816 2.819", "In 5.958 7.722 2.577", "In 8.761 9.654 2.594", "N 5.266 9.733 2.664", "N 8.083 7.625 2.372", "In 5.868 1.923 2.724", "In 8.724 3.868 2.541", "N 5.337 3.982 2.730", "N 7.978 1.879 2.635"]}, "run_times": ["r²SCAN+rVV10 relaxation of the unit cell, with starts or steps proposed by the learned potential PET-MAD, and its Berry phases (4 atoms): 26 s on 8 vCPUs (AMD EPYC).", "r²SCAN+rVV10 relaxations and elastic bands of a clean wall in the DFT code, with starts or steps proposed by the learned potential PET-MAD (60 atoms): 322 s on 8 vCPUs (AMD EPYC).", "r²SCAN+rVV10 single points, with a search for lower electronic states (60 atoms): 61 s on 8 vCPUs (AMD EPYC).", "r²SCAN+rVV10 relaxations of the alloy's two single domains, in the DFT code, with starts or steps proposed by the learned potential PET-MAD (240 atoms): 1,537 s on 16 vCPUs (Intel Xeon).", "r²SCAN+rVV10 relaxations of the alloy with the wall at one place, in the DFT code, with starts or steps proposed by the learned potential PET-MAD, 5 runs (240 atoms): 359 to 770 s each on 16 vCPUs (AMD EPYC, Intel Xeon).", "r²SCAN+rVV10 elastic bands of one step of the wall, in the DFT code, with starts or steps proposed by the learned potential PET-MAD, 3 runs (240 atoms): 3,866 to 7,209 s each on 16 vCPUs (AMD EPYC, Intel Xeon).", "r²SCAN+rVV10 single points, with a search for lower electronic states (240 atoms): 865 s on 16 vCPUs (Intel Xeon).", "r²SCAN relaxation of the unit cell, with starts or steps proposed by the learned potential PET-MAD, and its Berry phases (4 atoms): 22 s on 8 vCPUs (AMD EPYC).", "r²SCAN single points, with a search for lower electronic states (240 atoms): 668 s on 16 vCPUs (AMD EPYC).", "PBEsol relaxation of the unit cell, with starts or steps proposed by the learned potential PET-MAD, and its Berry phases (4 atoms): 20 s on 8 vCPUs (AMD EPYC).", "PBEsol single points, with a search for lower electronic states (240 atoms): 815 s on 16 vCPUs (Intel Xeon).", "LDA relaxation of the unit cell, with starts or steps proposed by the learned potential PET-MAD, and its Berry phases (4 atoms): 17 s on 8 vCPUs (AMD EPYC).", "LDA single points, with a search for lower electronic states (240 atoms): 1,027 s on 16 vCPUs (Intel Xeon).", "HSE06 relaxation of the unit cell, with starts or steps proposed by the learned potential PET-MAD (4 atoms): 19 s on 8 vCPUs (AMD EPYC).", "HSE06 single points, with a search for lower electronic states (240 atoms): 9,773 s on 32 vCPUs (AMD EPYC)."]}